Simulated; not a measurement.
{"formula": "KZnAs", "space_group": "P-6m2", "property": "Pockels effect", "method": {"name": "r²SCAN perturbation theory for χ⁽²⁾, the Raman tensors and the Born charges, and r²SCAN+rVV10 finite displacements for the vibrations at Γ, in a clamped cell at 0 K and at low optical frequency", "program": "The DFT code, with our own scripts for combining those by Veithen, Gonze and Ghosez's formula", "known_error": "In our tests on three crystals whose gaps in r²SCAN are under 1.5 eV, CdSe's r was 0.9 times the measured one, GaAs's 1.4 times, and CuCl's had the wrong sign."}, "notes": ["r is in Voigt's notation, with x along a and z along c. Symmetry gives the entries that aren't listed, and all change sign in the inverted crystal.", "Each largest value is over all polarisations of the light and directions of the field. The field's sense, which isn't given, is the one that makes r positive, and its parts' signs follow that.", "A field E changes the refractive index n by −n³rE/2.", "The remaining notes are on the crystal's structure and ground state.", "A real form can lie above another if it is made at high pressure or temperature. DFT can also misrank two forms, as r²SCAN puts rutile above anatase, and hcp Co above bcc."], "caution": "The crystal's structure or ground state is in some doubt; see the notes after the results.", "structure": {"cell": {"a": 4.185, "c": 5.116}, "sites": [["K", "1a", 0, 0, 0], ["Zn", "1d", "1/3", "2/3", 0.5], ["As", "1f", "2/3", "1/3", 0.5]], "relaxed_in": "r²SCAN+rVV10", "starting_structure": "a calculated one from the Materials Project"}, "values": {"largest_r_pm_per_V": 2.88, "largest_n3r_pm_per_V": 95.6, "largest_n3r_over_the_permittivity_along_the_field_pm_per_V": 6.8, "of_the_largest_r": {"light_polarised": "along a", "field": "at θ = 90° from z and φ = 90° from x", "electrons_part_pm_per_V": 4.03, "ions_part_pm_per_V": -1.15, "clamped_permittivity_along_the_field": 14.1, "vibrations_that_give_most": [{"frequency_cm-1": 248, "part_pm_per_V": -1.71, "kinetic_energy": "52% on Zn and 48% on As"}, {"frequency_cm-1": 101, "part_pm_per_V": 0.56, "kinetic_energy": "78% on K, 11% on Zn and 11% on As"}]}, "of_the_largest_n3r_over_the_permittivity": {"light_polarised": "along a", "field": "at θ = 66° from z and φ = 90° from x", "refractive_index": 3.215, "r_pm_per_V": 2.63, "electrons_part_pm_per_V": 3.68, "ions_part_pm_per_V": -1.05, "clamped_permittivity_along_the_field": 12.9, "vibrations_that_give_most": [{"frequency_cm-1": 248, "part_pm_per_V": -1.56, "kinetic_energy": "52% on Zn and 48% on As"}, {"frequency_cm-1": 101, "part_pm_per_V": 0.51, "kinetic_energy": "78% on K, 11% on Zn and 11% on As"}]}, "r_pm_per_V": {"r22": -2.88}, "electrons_parts_pm_per_V": {"r22": -4.03}, "ions_parts_pm_per_V": {"r22": 1.15}, "refractive_indices_for_light_polarised": {"across c": 3.215, "along c": 2.015}}, "ground_state": {"method": "r²SCAN+rVV10", "program": "dft", "energy_above_hull_meV_per_atom": 10, "magnetic_order": "none"}, "notes_on_the_results": {"notes": ["The electrons' response keeps r²SCAN's own gap, which is about 0.8 eV on its k-mesh, though a mesh can miss the band edges. The cell is clamped, as above its acoustic resonances, so the part that a piezoelectric strain adds is left out.", "The product n³r is largest for about the same light and field as r.", "The remaining notes are on the crystal's structure and ground state.", "The crystal lies 10 meV per atom above another structure of this formula, a measured one (COD 7221178) in space group P6_3/mmc.", "At its size, the gap in r²SCAN+rVV10 is typically 20 to 40% too narrow, by our tests, and can be under half the real one."]}, "run_times": {"this_property": ["r²SCAN DFPT Raman tensors and χ⁽²⁾ with their ground state (3 atoms, 180 k-points, 1,440-point k-mesh for the density and further k-points of its own for the field's response): 4.9 min on 16 vCPUs (Intel Xeon).", "r²SCAN+rVV10 finite-difference Γ-point phonons with their ground state (3 atoms, 384 k-points): 58 s on 4 vCPUs (Intel Xeon).", "r²SCAN DFPT permittivity and Born charges with their ground state (3 atoms, 384 k-points, 800-point k-mesh for the density and further k-points of its own for the field's response): 52 s on 4 vCPUs (AMD EPYC).", "Together these used 86 vCPU-minutes."]}}